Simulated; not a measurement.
{"formula": "Cd5SeS4", "space_group": "R3m", "property": "point defect", "of": {"defect": "N on S's site", "site": ["S", "3a", 0, 0, 0.2461]}, "method": {"name": "r²SCAN+rVV10 supercell at one k-point, searched from several starting structures in PBEsol, corrected for its size, and set against HSE06's band edges", "program": "VASP 6.6.1, with our DFT code for the band edges and the permittivity, and pydefect 0.10.1 for the correction", "known_error": "Twenty-four acceptors' levels were 0.26 eV from measured ones on average, and mostly too deep, and localised holes were up to 0.8 eV too deep; formation energies were 0.5 eV off for Schottky and Frenkel pairs, nearly all in halides, and a like calculation of neutral oxygen vacancies was 0.8 eV off."}, "notes": ["N₂ is taken as no richer than at 1000 K and 1 bar, and all else is at 0 K.", "Only the nearest neighbours are listed, so longer bonds may be left out.", "The remaining notes are on the crystal's structure and ground state.", "The gap in r²SCAN+rVV10 is typically 20 to 30% too narrow, by our tests."], "caution": "Some of these results are doubtful; see the notes after them.", "values": {"host_band_gap_eV": 1.71, "stable_charges": [0, -1], "further_charges_may_be_stable": true, "transition_levels": [{"charges": "0/-1", "above_valence_band_eV": 0.34, "below_conduction_band_eV": 1.37}], "formation_energy_with_fermi_level_at_valence_band_top_eV": {"+2": 3.44, "+1": 3.63, "0": 3.42, "-1": 3.76}, "formation_energy_with_fermi_level_in_mid_gap_eV": 2.9, "growth_for_these_energies": {"favours_the_defect": "most", "chemical_potentials_from_elements_at_0_K_eV": {"N": -1.03, "S": -1.57}, "in_equilibrium_with": ["the phases into which the crystal would decompose, in its place", "elemental Cd", "N₂ gas at 1000 K and 1 bar", "solid CdSe from the Materials Project"]}, "unpaired_electrons": {"0": 1, "-1": 0}}, "structure": {"cell": {"a": 4.171, "c": 51.133}, "sites": [["Cd", "3a", 0, 0, 0], ["Cd", "3a", 0, 0, 0.1965], ["Cd", "3a", 0, 0, 0.3987], ["Cd", "3a", 0, 0, 0.5955], ["Cd", "3a", 0, 0, 0.7976], ["Se", "3a", 0, 0, 0.6471], ["S", "3a", 0, 0, 0.0494], ["S", "3a", 0, 0, 0.2461], ["S", "3a", 0, 0, 0.4483], ["S", "3a", 0, 0, 0.8472]], "relaxed_in": "r²SCAN+rVV10", "starting_structure": "a calculated one from the Alexandria database"}, "ground_state": {"method": "r²SCAN+rVV10", "program": "our DFT code", "energy_above_hull_meV_per_atom": 7, "magnetic_order": "none"}, "notes_on_the_results": {"notes": ["Charges from +3 to −1 were calculated, in a supercell of 70 atoms whose images lie 11.0 Å apart. There, at one k-point, VASP relaxed 18 defect structures with PBEsol, and then, with r²SCAN+rVV10, the best at each charge that the defect held. A relaxation stops, often at its first step in the second functional, once it is predicted to gain under 4 meV more in the first or 8 meV in the second, and that gain is counted. One that runs out of steps may have up to 50 meV left. The size correction (after Kumagai and Oba) uses a static permittivity of 9.1 to 9.2 by axis. Of three sites it is on the one that is lowest at a charge of −1, by 0.01 and 0.01 eV in PBEsol. Its other charges were started only there, and on another site its levels may differ. Of the four sites that S has, only three were calculated.", "Aligned by the mean electrostatic potential, HSE06's valence-band top lies 0.30 eV below r²SCAN+rVV10's, and its conduction-band bottom 0.26 eV above r²SCAN+rVV10's, whose gap is 1.15 eV with the supercell's settings. Unless it is said below, a deep level stays put while those edges move, so its depth changes by that edge's shift.", "At the level (0/−1) the hole is localised on a single N (one with 4 Cd neighbours), though it is at the point of spreading. Its energy is taken from the orbital that it empties, in the distorted cell with that orbital filled, since r²SCAN would spread it out, and moves with the valence-band top from r²SCAN to HSE06. In our tests holes that spread this far over their neighbours came out 0.2 to 0.3 eV too deep in a cell of the usual size. It isn't known whether the defect can turn positive, since no starting structure put a second hole into the first one's distortion.", "At a charge of −1, it has 4 Cd at 2.17 Å, where S had 4 Cd at 2.54 Å. At a charge of 0 the defect has the localised hole. 30% of its orbital is on one N. The N's 4 bonds to Cd, of 2.17 Å, lengthen by between 0.02 and 0.09 Å.", "At a charge of +1 it or the atoms near it can rearrange, but the best such structure that was found misses being stable by 0.21 eV where it comes nearest: it has 1 S at 1.80 Å and 3 Cd at 2.22 to 2.25 Å, where S had 4 Cd at 2.54 Å, and lies 1.3 Å off the site, and one S atom has moved 1.1 Å towards the defect's site.", "These energies put the crystal 7 meV per atom above its competing phases, which is within the functional's error, so the chemical potentials are those at which those phases coexist.", "The following capture's numbers are only for information, and aren't settled, since the carrier is loosely trapped, and in GaN such a one's emission came out 0.8 eV too low. At a charge of 0 the defect can capture an electron from the conduction-band bottom, which frees 1.37 eV. The atoms then move, by 2.8 amu^½ Å in mass-weighted distance, and give 0.23 eV to phonons, so the emission peaks at 1.14 eV. Of that relaxation, 0.09 eV is the correction for the cell's size, mostly for the ions' polarisation beyond it. The motion and its forces are only those within the cell. By the forces that set off that motion, the phonons' mean energy is 27 meV, and so the Huang–Rhys factor is 8.7. That makes the band 0.19 eV wide at half its height in the cold, and 0.27 eV at 300 K. The two states' parabolas cross 1.4 eV up, which is the classical barrier to capture without light. Any error in HSE06's gap passes into these energies."]}, "run_times": {"this_property": ["Our DFT code, r²SCAN single point, 2 runs (10 atoms): 5 s (49 k-points) and 12 s (196 k-points) on 4 vCPUs (Intel Xeon).", "Our DFT code, r²SCAN single point with band energies, 3 runs (10 atoms): from 11 s (100 k-points, bands at 4 k-points) to 26 s (49 k-points, bands at 3 k-points) on 4 vCPUs (Intel Xeon), summing to 53 s.", "Our DFT code, HSE06 single point (10 atoms, 100 k-points): 60 s on 16 vCPUs (Intel Xeon).", "Our DFT code, r²SCAN DFPT Γ-point phonons, permittivity and Born charges with their ground state (10 atoms, 121 k-points, 864-point k-mesh for the field's response in a reduced basis): 24 min on 16 vCPUs (Intel Xeon).", "pydefect, finite-size charge corrections, 22 runs: 2 to 5 s each on 4 vCPUs (Intel Xeon), summing to 67 s.", "Its runs, timed or not, include those on the perfect crystal, and any on an element, but not those behind its hull of competing phases."]}}